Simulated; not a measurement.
{"formula": "BaAl2Se4", "space_group": "P4/nbm", "property": "spin–orbit splittings at the band edges", "method": {"name": "r²SCAN with spin–orbit coupling", "program": "dft", "known_error": "In our tests on 11 semiconductors with no atom heavier than tellurium, r²SCAN's split-off energies were typically 5% under the measured ones (in Carrier and Wei, arXiv:cond-mat/0403409), while its gaps are usually too narrow, and its spin splittings have had only one test against measurement (Sakano et al., arXiv:1205.3005)."}, "notes": ["The bands, and so the gap, were made self-consistent with spin–orbit coupling, with no atom moved.", "The crystal has an inversion, which with time reversal keeps every level twofold, so no band's spins are split.", "The remaining notes are on the crystal's structure and ground state.", "The gap in r²SCAN+rVV10 is typically 20 to 30% too narrow, by our tests."], "caution": "Some of these results are doubtful; see the notes after them.", "structure": {"origin_choice": 2, "cell": {"a": 8.033, "c": 6.176}, "sites": [["Ba", "2a", 0.25, 0.25, 0], ["Al", "2c", 0.75, 0.25, 0], ["Al", "2d", 0.75, 0.25, 0.5], ["Se", "8m", 0.0884, 0.9116, 0.2503]], "relaxed_in": "r²SCAN+rVV10", "starting_structure": "a calculated one from the Open Quantum Materials Database"}, "values": {"r²SCAN_gap_without_the_coupling_eV": 3.5, "r²SCAN_gap_with_the_coupling_eV": 3.37, "valence_top_at": "Γ", "conduction_bottom_at": "Z", "valence_spin_splitting_meV": 0, "valence_spin_splitting_coefficient_α_eV_Å": 0, "conduction_spin_splitting_meV": 0, "conduction_spin_splitting_coefficient_α_eV_Å": 0}, "ground_state": {"method": "r²SCAN+rVV10", "program": "dft", "energy_above_hull_meV_per_atom": 0, "magnetic_order": "none"}, "notes_on_the_results": {"notes": ["Without the coupling, the valence edge at Γ has three levels within 85 meV. With it, the second pair of levels there lies 64 meV lower than the first, and the third 261 meV lower. The closest fit to one threefold level has a split-off energy of 218 meV. That doesn't count as a value, since without the coupling another level lies only 44 meV beyond them, and may be among those pairs.", "Without the coupling, the conduction edge isn't a threefold level that lies clear of the other bands, so it gets no split-off energy."]}, "run_times": {"this_property": ["r²SCAN single point, 2 runs (14 atoms): 8 s (24 k-points) and 14 s (96 k-points) on 4 vCPUs (AMD EPYC).", "r²SCAN single point with band energies (14 atoms, 24 k-points, bands at 58 k-points): 12 s on 16 vCPUs (AMD EPYC).", "r²SCAN single point with band energies, 3 runs (14 atoms, 24 k-points): from 17 s to 20 s (both of those: bands at 18 k-points) on 4 vCPUs (AMD EPYC), summing to 56 s.", "r²SCAN+SOC single point with band energies (14 atoms, 24 k-points, with a search for the band edges over many further k-points): 24 s on 16 vCPUs (AMD EPYC).", "Together these used 15 vCPU-minutes."]}}